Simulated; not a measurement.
{"formula": "Rb3Na3MgBr8", "space_group": "R-3m", "property": "spin–orbit splittings at the band edges", "method": {"name": "r²SCAN with spin–orbit coupling", "program": "dft", "known_error": "In our tests on 11 semiconductors with no atom heavier than tellurium, r²SCAN's split-off energies were typically 5% under the measured ones (in Carrier and Wei, arXiv:cond-mat/0403409), while its gaps are usually too narrow, and its spin splittings have had only one test against measurement (Sakano et al., arXiv:1205.3005)."}, "notes": ["The bands, and so the gap, were made self-consistent with spin–orbit coupling, with no atom moved.", "The crystal has an inversion, which with time reversal keeps every level twofold, so no band's spins are split.", "The remaining notes are on the crystal's structure and ground state.", "The gap of a halide in r²SCAN+rVV10 is typically 25 to 35% too narrow, by our tests."], "caution": "Some of these results are doubtful; see the notes after them.", "values": {"r²SCAN_gap_without_the_coupling_eV": 4.77, "r²SCAN_gap_with_the_coupling_eV": 4.61, "valence_top_at": "Γ", "conduction_bottom_at": "Γ", "valence_spin_splitting_meV": 0, "valence_spin_splitting_coefficient_α_eV_Å": 0, "conduction_spin_splitting_meV": 0, "conduction_spin_splitting_coefficient_α_eV_Å": 0}, "structure": {"cell": {"a": 8.559, "c": 23.374}, "sites": [["Rb", "9d", 0.5, 0, 0.5], ["Na", "9e", 0.5, 0, 0], ["Mg", "3a", 0, 0, 0], ["Br", "6c", 0, 0, 0.2637], ["Br", "18h", 0.1529, 0.8471, 0.0648]], "relaxed_in": "r²SCAN+rVV10", "starting_structure": "a calculated one from the Alexandria database"}, "ground_state": {"method": "r²SCAN+rVV10", "program": "dft", "energy_above_hull_meV_per_atom": 42, "magnetic_order": "none"}, "notes_on_the_results": {"notes": ["Without the coupling, the valence edge at Γ has three levels within 111 meV. With it, the second pair of levels there lies 66 meV lower than the first, and the third 287 meV lower. The closest fit to one threefold level has a split-off energy of 234 meV. That doesn't count as a value, since without the coupling another level lies only 108 meV beyond them, and may be among those pairs.", "Without the coupling, the conduction edge isn't a threefold level that lies clear of the other bands, so it gets no split-off energy."]}, "run_times": {"this_property": ["r²SCAN single point, 2 runs (15 atoms): 16 s (25 k-points) and 21 s (108 k-points) on 4 vCPUs (Intel Xeon).", "r²SCAN single point with band energies (15 atoms, 25 k-points, bands at 35 k-points): 8 s on 16 vCPUs (Intel Xeon).", "r²SCAN single point with band energies (15 atoms, 25 k-points, bands at 3 k-points): 13 s on 4 vCPUs (Intel Xeon).", "r²SCAN+SOC single point with band energies (15 atoms, 25 k-points, with a search for the band edges over many further k-points): 24 s on 16 vCPUs (Intel Xeon).", "Together these used 12 vCPU-minutes."]}}